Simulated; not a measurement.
{"formula": "Zr7Pd3", "space_group": "P6_3mc", "property": "optical response and colour of a metal", "method": {"name": "r²SCAN", "program": "dft", "known_error": "In our tests on 21 metals, its reflectance near 633 nm missed the measured one by 4 percentage points in the median, but by 19 to 28 in copper, TiN and AuAl₂, and in an earlier test by 38 in VN."}, "notes": ["The spectrum is that of independent particles, without local fields or spin–orbit coupling. The free electrons' damping isn't calculated, but taken as 0.1 eV. The transitions between bands are smeared by 0.1 eV, and their lifetimes, which would smooth peaks and dips, are left out.", "A reflectance is a flat surface's at normal incidence, and the colour is that of its mirror reflection in daylight. They and ε are means over polarisations. The film is free-standing and has that mean ε, and the sunlight is AM1.5G. The sphere is far smaller than the wavelength, and a value for a range is a mean over photon energy.", "The lowest plasmon is taken as the first energy at which ε₁ rises through zero with an ε₂ under 2, or under 5 if that zero is sharp. The strongest peak of energy loss can lie far higher. Over 8 eV ε₁ often grazes zero, so the plasmon can be many eV wide, and another zero could have counted. Its energy hasn't been tested against measurement."], "structure": {"cell": {"a": 9.122, "c": 5.919}, "sites": [["Zr", "2b", "1/3", "2/3", 0], ["Zr", "6c", 0.1332, 0.8668, 0.1246], ["Zr", "6c", 0.4585, 0.5415, 0.4085], ["Pd", "6c", 0.1911, 0.8089, 0.689]], "relaxed_in": "r²SCAN", "starting_structure": "a calculated one from the Alexandria database"}, "values": {"unscreened_plasma_energy_of_free_electrons_eV": 1.19, "least_unscreened_plasma_energy_over_polarisations_eV": 1.13, "polarisation_of_plasmon_and_onset": "along c", "lowest_plasmon_eV": 14.65, "interband_onset_eV": null, "reflectance_percent": {"450 nm": 54, "550 nm": 55, "633 nm": 59, "650 nm": 60}, "permittivity_at_633_nm": {"ε1": -4.6, "ε2": 21}, "interband_ε2": {"0.5 eV": 100, "0.75 eV": 73, "1 eV": 46, "1.25 eV": 40, "1.5 eV": 31, "2 eV": 21, "3 eV": 13, "5 eV": 10}, "plasmonic_quality_−ε1/ε2_at_633_nm": 0.22, "colour_CIELAB": {"L*": 80, "a*": 1, "b*": 2, "C*": 2}, "sunlight_absorbed_by_an_opaque_piece_percent": 39, "daylight_through_a_10_nm_film_percent": 22, "width_of_hyperbolic_range_eV": 0.0, "absorption_of_a_small_sphere_in_water_um2_per_um3": {"400 to 700 nm": 15, "700 to 1350 nm": 4.2}, "mean_interband_ε2_from_800_to_2500_nm": 54}, "ground_state": {"method": "r²SCAN", "program": "dft", "energy_above_hull_meV_per_atom": 55, "magnetic_order": "none"}, "notes_on_the_results": {"notes": ["The free electrons' plasma energy is 1.19 eV (1.1 across c and 1.3 along c). The plasmon is given for light polarised along c, where the crystal conducts best. That polarisation's ε₁ first rises through zero at 1.26 eV, but with an ε₂ of 38 that is too damped to count as a plasmon. The lowest zero that is sharp, or has little loss, is the plasmon at 14.65 eV.", "For light polarised along c, the ε₂ of the transitions between bands is already over 1 at 0.3 eV, the lowest energy that is looked at, so no onset is given. A clear window, in which it stays under 1 just above the plasmon, is looked for only where the plasmon lies under 5 eV.", "The absorption of a small sphere of it in water has no strong, clear peak between 0.5 and 5 eV, but rises to 54 μm² per μm³ by 5 eV. The sphere's plasmon needs ε₁ near −3.5 and a small ε₂.", "From 0.44 eV to 1.09 eV, ε₁ is negative for one polarisation and positive for another, and that is the widest of several such stretches. But to count as hyperbolic it has to be larger in size than ε₂ in both, and no such range is 0.05 eV wide. Within that stretch it comes nearest at 0.76 eV, where ε is −11 + 75i across c and 9.1 + 67i along c."]}, "run_times": {"this_property": ["r²SCAN single point with independent-particle optics (20 atoms, 200 k-points, 361 bands, k·p interpolation between the k-points): 12 min on 4 vCPUs (Intel Xeon)."]}}